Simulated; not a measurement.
{"formula": "CuSeO3·2H2O", "space_group": "P2_12_12_1", "property": "lattice thermal conductivity", "of": {"temperature_K": 600}, "method": {"name": "the phonons' Boltzmann equation with three-phonon, four-phonon and isotope scattering but none by spins, and wave-like tunnelling between branches, on forces from r²SCAN", "program": "The DFT code, phono3py 4.13 and FourPhonon 1.3, with our own scripts for the force constants", "known_error": "In our tests near 300 K, some in PBEsol, crystals that were too anharmonic for this method or had imaginary modes came out at 0.3 to 4 times the measured value."}, "notes": ["The forces are those of the antiferromagnetic state that was calculated, at 0 K. Heat that the spins carry is left out, and so is their scattering of phonons. That scattering would lower the lattice's part, above all where the spins are disordered. In our test at 300 K, MnF₂, MnO and MnTe, and NiO and Fe₂O₃ with a U, came out at 0.7 to 1.4 times their measured conductivities, but Cr₂O₃ at 3.4 times.", "An element's sites are numbered in the order in which the structure lists them.", "Wavevectors q are in the reciprocal axes of the conventional cell.", "The remaining notes are on the crystal's structure and ground state.", "r²SCAN can choose the wrong magnetic order, or give one to a crystal that really has none."], "caution": "Some of these results are doubtful; see the notes after them.", "values": {"conductivity_W_per_m_K": null}, "structure": {"cell": {"a": 6.604, "b": 7.367, "c": 9.175}, "sites": [["Cu", "4a", 0.2275, 0.0381, 0.0971], ["H", "4a", 0.0103, 0.449, 0.1576], ["H", "4a", 0.0691, 0.6476, 0.1809], ["H", "4a", 0.121, 0.3158, 0.9439], ["H", "4a", 0.1904, 0.624, 0.541], ["Se", "4a", 0.0223, 0.7911, 0.8597], ["O", "4a", 0.0018, 0.9793, 0.9685], ["O", "4a", 0.019, 0.8915, 0.6903], ["O", "4a", 0.0463, 0.064, 0.3102], ["O", "4a", 0.188, 0.2958, 0.0399], ["O", "4a", 0.223, 0.2176, 0.6382]], "relaxed_in": "r²SCAN", "starting_structure": "a measured one from the Crystallography Open Database"}, "ground_state": {"method": "r²SCAN", "program": "dft", "energy_above_hull_meV_per_atom": 0, "magnetic_order": "antiferromagnetic"}, "notes_on_the_results": {"notes": ["The conductivity isn't settled, since the calculation gives its phonons a mean width of 25.5% of their frequencies, counting none as over 100%, which is too wide for the method, whose limit is 8%. That width may be the method's error, since the crystal has stiff bonds, with phonons up to 3636 cm⁻¹, and where such bonds swing, as in a molecular ion, this method can overstate four-phonon scattering. Without four-phonon scattering, whose calculated rates are unsure once they are so high, the mean width would be 6.1%. The fitted force constants give no imaginary phonon.", "The solution itself came to 1.72 W/(m K), as a mean over directions. That and the figures below may be far off, and count as no values. In our tests, crystals that were too anharmonic mostly came out at 0.4 to 0.9 times their measured conductivities, but CuI at 4 times. The force constants were fitted to the forces in 70 randomly displaced supercells, with Born charges found by perturbation theory with PBEsol+U, on the crystal as relaxed in that, with a U of 7 eV on Cu.", "By direction, the solution came to 1.68 W/(m K) along a, 2.14 along b and 1.32 along c.", "The heat capacity is 3.08 MJ/(m³ K). In displacements as large as classical thermal motion's, the cubic forces are 26% of the harmonic ones. The strongest bonds set that figure, which says little of a loosely held atom. Over all the modes, most of which carry little heat, the phonons' widths are on average 25.5% of their frequencies, and would be 6.1% without four-phonon scattering. Four-phonon collisions make 41% of the scattering of those that carry the heat.", "Half of the heat is carried by phonons below 42 cm⁻¹, and nine tenths below 114, in a spectrum that reaches 3636 and whose widest gap runs from 1687 to 3062. Half is carried by free paths of over 6.6 nm, in modes that hold 0.48% of the heat capacity. Half is carried by phonons that are faster than 2.2 km/s, and half by those that live longer than 2.4 ps. These medians follow whichever modes still carry the heat, so more scattering can raise them.", "By frequency, in steps of 20 cm⁻¹ from zero, the shares of the heat are 3, 41, 29, 7, 7, 3, 1, 1, 1 and 1%, with 5% above 200. By branch, counted from the lowest at each wavevector, the first 6 carry 32, 27, 16, 2, 1 and 3%, and the other 126 together 18%.", "These are the 8 modes with the largest shares of the heat on this mesh of 125 wavevectors, each with its number of equivalent wavevectors, its frequency, speed and lifetime, and their joint share: branch 2 at q = (0, 1/5, 0), ×2, 28 cm⁻¹, 3.1 km/s, 7.3 ps, 4.4%; branch 3 at q = (0, 1/5, 0), ×2, 43 cm⁻¹, 4.3 km/s, 3.7 ps, 4.1%; branch 1 at q = (1/5, 1/5, 1/5), ×8, 30 cm⁻¹, 2.1 km/s, 4.7 ps, 3.8%; branch 1 at q = (0, 0, 1/5), ×2, 16 cm⁻¹, 2.4 km/s, 13 ps, 3.4%; branch 2 at q = (1/5, 0, 1/5), ×4, 34 cm⁻¹, 2.6 km/s, 4.5 ps, 3.3%; branch 1 at q = (1/5, 1/5, 0), ×4, 26 cm⁻¹, 2.0 km/s, 7.8 ps, 3.2%; branch 2 at q = (0, 0, 1/5), ×2, 20 cm⁻¹, 2.5 km/s, 11 ps, 3.1%; branch 3 at q = (1/5, 0, 0), ×2, 44 cm⁻¹, 4.0 km/s, 2.7 ps, 3.1%. The modes nearest Γ also stand for the longer waves that the mesh misses, so their shares, and those of the lowest frequencies, depend on the mesh. The four-phonon rates are sampled at random, so the lifetime and share of a mode that is scattered mostly that way can be far off.", "It would be 23% higher without four-phonon scattering, the same with one isotope of each element, and the same by relaxation times, which treat every collision as resisting the flow. Tunnelling between modes gives 73% of it, or 1.2 W/(m K), which is left out of the shares of the heat above. Our own correction for the longest sound waves, which phono3py's mesh samples poorly, gives 5% of the conductivity. In grains of 100 nm, whose walls scatter every phonon, it is 1.67 W/(m K), or 97% as much. That includes 1.2 W/(m K) of tunnelling, which was calculated again with the walls' scattering added to the modes' widths. Of the heat in those grains, tunnelling aside, half is carried below 44 cm⁻¹ and nine tenths below 121, and the lowest three branches carry 72%. With tunnelling, the conductivity within such a grain is 1.64 W/(m K) along a, 2.08 along b and 1.28 along c. Tunnelling isn't calculated again for the mean values without four-phonon scattering and with one isotope of each element, but is held at 1.2 W/(m K).", "By the fitted force constants, the lowest optical mode at Γ is 67 cm⁻¹, with 43% of its kinetic energy on Cu, 33% on O (11% on O2) and 22% on Se; and the lowest mode of the waves that double the cell, at q = (0, 0, 1/2), is 40 cm⁻¹, with 41% of its kinetic energy on O (12% on O1), 29% on Se and 28% on Cu. A mode can be low because its atoms are heavy, so these shares needn't show which atom is held most loosely.", "At 600 K its phonons are strongly damped. Heat then also shifts their frequencies, which is left out, and can change the value by a third or more. The widths and the four-phonon share may be too high, and the conductivity too low, since the crystal has stiff bonds, with phonons up to 3636 cm⁻¹, and where such bonds swing, as in a molecular ion, this method can overstate four-phonon scattering. Hydrogen's zero-point motion is large, and its effect on the force constants is left out. In our test, r²SCAN gave LiH 1.5 times its measured conductivity, and NaH 3 times a pressed pellet's.", "A separate calculation of its harmonic spectrum, by frozen waves, found no imaginary mode at its own wavevectors.", "The remaining notes are on the crystal's structure and ground state.", "Without a U, the gap in r²SCAN of a compound with moments on an open d shell can be several times too narrow."]}, "run_times": {"this_property": ["Drawing of randomly displaced supercells: 7 s on 4 vCPUs (Intel Xeon).", "r²SCAN single point, 74 runs (spin-polarised): from 23 s (132 atoms, 6 k-points) to 4.0 min (220 atoms, 12 k-points) on 16 vCPUs, summing to 99 min.", "PBEsol+U single point, 3 runs (44 atoms, spin-polarised): from 18 s (24 k-points) to 58 s (96 k-points) on 16 vCPUs (Intel Xeon), summing to 99 s.", "PBEsol+U search for the lowest filling of the orbitals (44 atoms, 8 k-points, spin-polarised, light settings): 58 s on 4 vCPUs (Intel Xeon).", "PBEsol+U relaxation (44 atoms, 24 k-points, spin-polarised, 7 steps): 35 s on 16 vCPUs (Intel Xeon).", "PBEsol+U single point with band energies, 3 runs (44 atoms, 96 k-points, spin-polarised): from 50 s (bands at 30 k-points) to 98 s (bands at 35 k-points) on 16 vCPUs (Intel Xeon), summing to 3.7 min.", "PBEsol+U DFPT permittivity and Born charges with their ground state (44 atoms, 36 k-points, further k-points of its own for the field's response, spin-polarised): 2.7 min on 16 vCPUs (Intel Xeon).", "phono3py and FourPhonon, phonon Boltzmann transport with three-phonon scattering and randomly sampled four-phonon processes, after a fit of force constants to given forces (44 atoms, 125 three-phonon q-points): 14 min on 16 vCPUs (AMD EPYC).", "Together these used 32 vCPU-hours."]}}